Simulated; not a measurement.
{"formula": "Pd14CuAg", "space_group": "Amm2", "property": "electric field gradients and quadrupole couplings", "method": {"name": "r²SCAN", "program": "our DFT code", "known_error": "In our tests on 74 crystals, none a known magnet or with a U, 83 quadrupole couplings lay typically 10% from the measured ones, but small ones can be far off, and in four salts with nearly degenerate d orbitals Fe's Mössbauer splittings were mostly 1.6 to 3 times too large."}, "notes": ["The gradients are for atoms at rest. Vzz is the tensor's principal value of largest size. A coupling is the size of eQVzz/h, for the isotope's tabulated quadrupole moment Q (Stone, IAEA, INDC(NDS)-0833, 2021). A site's number counts its element's sites in the structure's order.", "The gradients are those of the magnetic state, whose order, uneven filling of the orbitals or slight distortion can give a site a gradient or an asymmetry that the structure's symmetry forbids. Where it makes a site's atoms differ, the largest is given. An NQR line leaves out the hyperfine field of that order, which would split it."], "caution": "Some of these results are doubtful; see the notes after them.", "structure": {"cell": {"a": 9.078, "b": 5.496, "c": 9.571}, "sites": [["Pd", "2a", 0, 0, 0], ["Pd", "2a", 0, 0, 0.4992], ["Pd", "4c", 0.2486, 0, 0.6641], ["Pd", "4c", 0.2549, 0, 0.1661], ["Pd", "4d", 0, 0.2493, 0.2497], ["Pd", "4e", 0.5, 0.249, 0.5776], ["Pd", "8f", 0.252, 0.2477, 0.4145], ["Cu", "2b", 0.5, 0, 0.3288], ["Ag", "2b", 0.5, 0, 0.8274]], "relaxed_in": "r²SCAN", "starting_structure": "a calculated one from the Alexandria database"}, "values": {"sites": {"Pd1": {"Vzz_1e21_V_per_m2": -0.91, "asymmetry": 0.24, "isotope": "105Pd", "quadrupole_coupling_size_MHz": 14.6, "highest_NQR_line_MHz": 4.33}, "Pd2": {"Vzz_1e21_V_per_m2": -1.16, "asymmetry": 0.21, "isotope": "105Pd", "quadrupole_coupling_size_MHz": 18.5, "highest_NQR_line_MHz": 5.51}, "Pd3": {"Vzz_1e21_V_per_m2": -1.88, "asymmetry": 0.35, "isotope": "105Pd", "quadrupole_coupling_size_MHz": 30.0, "highest_NQR_line_MHz": 8.79}, "Pd4": {"Vzz_1e21_V_per_m2": -1.37, "asymmetry": 0.35, "isotope": "105Pd", "quadrupole_coupling_size_MHz": 21.9, "highest_NQR_line_MHz": 6.42}, "Pd5": {"Vzz_1e21_V_per_m2": 0.81, "asymmetry": 0.82, "isotope": "105Pd", "quadrupole_coupling_size_MHz": 13.0, "highest_NQR_line_MHz": 3.54}, "Pd6": {"Vzz_1e21_V_per_m2": -2.62, "asymmetry": 0.39, "isotope": "105Pd", "quadrupole_coupling_size_MHz": 41.8, "highest_NQR_line_MHz": 12.2}, "Pd7": {"Vzz_1e21_V_per_m2": -2.14, "asymmetry": 0.08, "isotope": "105Pd", "quadrupole_coupling_size_MHz": 34.1, "highest_NQR_line_MHz": 10.2}, "Cu": {"Vzz_1e21_V_per_m2": 0.56, "asymmetry": 0.63, "Vzz_axis": "along b (towards a neighbouring Ag)", "isotope": "63Cu", "quadrupole_coupling_size_MHz": 3.0, "highest_NQR_line_MHz": 1.6}, "Ag": {"Vzz_1e21_V_per_m2": 2.15, "asymmetry": 0.34}}}, "ground_state": {"method": "r²SCAN", "program": "our DFT code", "energy_above_hull_meV_per_atom": 24, "magnetic_order": "ferromagnetic"}, "notes_on_the_results": {"notes": ["By Löwdin's projections, Cu's d orbitals hold 9.80 electrons, and dxy + dx²−y² − (dxz + dyz)/2 − dz² is −0.02, with z along the axis of Vzz. These counts move charge from anions to cations, so they compare only between sites with like neighbours, and to about 0.03 electron. A positive imbalance makes Vzz more positive, but uneven p orbitals, which aren't counted, often outweigh it.", "The gradient at Pd1, Pd2, Pd3, Pd4, Pd5, Pd6 and Pd7 is what is left of large parts that cancel. In our repeats of gradients over 0.3 × 10²¹ V/m² that passed our other checks, our DFT code's and VASP's sizes differed by over a quarter at 3 of 36 sites of Pd and 12 of 55 of Pt.", "At Pd1, Pd2, Pd3, Pd4, Pd5, Pd6, Pd7 and Ag, a coarser mesh of k-points may change the gradient by up to a quarter, or by 0.04 × 10²¹ V/m² where it is small.", "Where the asymmetry is near 1, Vzz's sign and axis say little.", "The remaining notes are on the crystal's structure and ground state.", "DFT often gives a metal weak moments that the real one lacks, so this one's may not be real."]}, "run_times": {"this_property": ["Our DFT code, r²SCAN single point with electric field gradients, 2 runs (16 atoms, spin-polarised): 2.0 min (384 k-points) and 4.3 min (768 k-points) on 16 vCPUs (Intel Xeon).", "Our DFT code, r²SCAN single point (16 atoms, 960 k-points, spin-polarised): 6.2 min on 16 vCPUs (Intel Xeon).", "Together these used 3.3 vCPU-hours."]}}